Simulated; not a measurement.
{"formula": "Ni6RhPd", "space_group": "P4/mmm", "property": "magnetocrystalline anisotropy and orbital moments", "method": {"name": "r²SCAN with spin–orbit coupling, in the projected form, by second variation, summed by tetrahedra, without the spins' canting", "program": "dft", "known_error": "On 20 ferromagnetic metals in our tests, given their measured structures and orders, it had the measured easy direction for 16 and the anisotropy constant within a factor of two for 10, but another order can reverse its sign. r²SCAN has no unique form for spins that can tilt. On 60 random magnets with small cells, in the DFT code but with smearing, older PAW data and coarser k-meshes, the spin–orbit part in its multicollinear form, which we trust less, differed from the projected form's by a median of 21%, and had the other sign for 6."}, "notes": ["The anisotropy field is 2K/M, the magnetic hardness is √(K/μ₀M²), and the bound on the energy product is for a coercivity as large as that field.", "The anisotropy is for 0 K, and includes the dipolar energy. We haven't tested the orbital moments against measurements.", "An element's sites are numbered as they come in the structure.", "The remaining notes are on the crystal's structure and ground state.", "r²SCAN can give a metal moments that are too large, or that the real one lacks, and can choose the wrong order."], "caution": "The crystal's structure or ground state is in some doubt; see the notes after the results.", "structure": {"cell": {"a": 3.599, "c": 7.198}, "sites": [["Ni", "1a", 0, 0, 0], ["Ni", "1b", 0, 0, 0.5], ["Ni", "4i", 0, 0.5, 0.2465], ["Rh", "1c", 0.5, 0.5, 0], ["Pd", "1d", 0.5, 0.5, 0.5]], "relaxed_in": "r²SCAN", "starting_structure": "a calculated one from the Alexandria database"}, "values": {"anisotropy_constant_MJ_per_m3": 0.55, "anisotropy_energy_meV_per_magnetic_atom": 0.046, "easy_axis": "c", "direction_is_clear_of_the_k_point_error": true, "anisotropy_field_T": 1.7, "magnetic_hardness_parameter": 1.05, "bound_on_the_energy_product_kJ_per_m3": 124, "spin_magnetisation_T": 0.79, "orbital_moments_μB": {"spins along c": {"Ni1": 0.053, "Ni2": 0.056, "Ni3": 0.064, "Rh": 0.073, "Pd": 0.031}, "spins along a": {"Ni1": 0.06, "Ni2": 0.06, "Ni3": 0.06, "Rh": 0.07, "Pd": 0.025}}}, "ground_state": {"method": "r²SCAN", "program": "dft", "energy_above_hull_meV_per_atom": 22, "magnetic_order": "ferromagnetic"}, "notes_on_the_results": {"notes": ["Spin–orbit coupling is added to the collinear state by second variation. In r²SCAN the spin moments within atomic spheres are Ni1 0.95, Ni2 0.92, Ni3 0.93, Rh 0.91, Pd 0.27 μB. The magnetic atoms are taken to be those of Ni1, Ni2, Ni3 and Rh.", "The easy axis is c. Spins at right angles to it, along a, cost 0.046 meV per magnetic atom more, so K = 0.55 MJ/m³, to within about 0.04 from the k-points and how they are summed.", "In meV per magnetic atom, the energy along a less that along c is made of +0.043 from spin–orbit coupling in second variation with smearing, +0.003 from removing the smearing and +0.000 from the dipolar fields between the atoms (without a sample's shape). Half the change in each element's spin–orbit energy is Ni +0.006, Rh +0.016, Pd +0.019. That splits what two elements cause together equally between them, and would add up to the first part if second order were exact.", "Orbital moments are means over a site's atoms, projected on orthogonalised (Löwdin) atomic orbitals, in second variation, and positive where parallel to the atom's spin.", "The dipolar part is summed over the spin density of the run without spin–orbit coupling. It leaves out each atom's field on itself, taking an atom to be all the points that lie nearest to it.", "In its projected form, r²SCAN sees the spin density only along the direction that is being tested, so a tilt of the spins away from that direction has no exchange field. Symmetry lets the spins cant when they lie along some of these directions. The projected form leaves out the energy of that canting, which can exceed the whole anisotropy, and reverse its sign.", "The finest k-mesh has 11,664 points. The directions' energies are summed on it by tetrahedra, which have no smearing but converge more slowly with the k-mesh. The density, the spin and orbital moments and the elements' shares have a Gaussian smearing of 0.1 eV. The PAW data and the cutoff, of 528 eV, are the defaults of the DFT code.", "The remaining notes are on the crystal's structure and ground state.", "The ground state leaves out spin–orbit coupling, which is strong on Rh, and can change or remove the moments, and with them the order and any gap."]}, "run_times": {"this_property": ["r²SCAN single point (8 atoms, 432 k-points, spin-polarised): 22 s on 4 vCPUs (Intel Xeon).", "NumPy and SciPy, dipolar sum over the spin density: 3 s on 4 vCPUs (Intel Xeon).", "r²SCAN single point with force-theorem magnetic anisotropy, continued from the converged state, 2 runs (8 atoms, 432 k-points, spin-polarised): 3.2 min (3,456-point k-mesh for the non-self-consistent bands) and 6.8 min (11,664-point k-mesh for the non-self-consistent bands) on 4 vCPUs (Intel Xeon).", "Together these used 42 vCPU-minutes."]}}